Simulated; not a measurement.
{"formula": "CaY2Si3O10", "space_group": "P-1", "property": "band gap", "method": {"name": "HSE06, without phonons or spin–orbit coupling, but for the values that name the coupling", "program": "dft"}, "notes": ["Coordinates of k are in the reciprocal axes of the conventional cell."], "values": {"band_gap_eV": 6.82, "gap_type": "indirect", "valence_top_at": "zone-boundary point k = (0, 0.5, 0.5)", "conduction_bottom_at": "Γ", "least_direct_gap_eV": 6.91, "least_direct_gap_at": "Γ", "band_gap_with_spin_orbit_eV": 6.82}, "structure": {"cell": {"a": 6.67, "b": 6.817, "c": 9.191, "alpha": 72.89, "beta": 85.99, "gamma": 87.61}, "sites": [["Ca", "2i", 0.1071, 0.4271, 0.3136], ["Y", "2i", 0.3378, 0.2427, 0.6841], ["Y", "2i", 0.3631, 0.7501, 0.9926], ["Si", "2i", 0.169, 0.2322, 0.043], ["Si", "2i", 0.1669, 0.8659, 0.3337], ["Si", "2i", 0.3772, 0.7542, 0.6284], ["O", "2i", 0.0243, 0.2796, 0.6063], ["O", "2i", 0.0332, 0.706, 0.0435], ["O", "2i", 0.1061, 0.093, 0.2222], ["O", "2i", 0.2453, 0.5535, 0.7108], ["O", "2i", 0.2612, 0.9024, 0.4814], ["O", "2i", 0.3165, 0.4028, 0.0713], ["O", "2i", 0.3236, 0.108, 0.9539], ["O", "2i", 0.3307, 0.7457, 0.2485], ["O", "2i", 0.3873, 0.897, 0.7411], ["O", "2i", 0.4091, 0.3172, 0.4361]], "relaxed_in": "r²SCAN", "starting_structure": "a guess, made by putting other elements into another crystal's structure, and relaxing or resizing it with learned potentials"}, "ground_state": {"method": "r²SCAN", "program": "dft", "energy_above_hull_meV_per_atom": 2, "band_gap_eV": 5.75, "magnetic_order": "none"}, "notes_on_the_results": {"notes": ["Spin–orbit coupling doesn't change the gap in r²SCAN on this structure, and so is taken not to change HSE06's."], "on_the_method": {"known_error": "In our tests on 19 crystals other than halides to which it gave over 6 eV, HSE06 missed the measured gap, mostly an edge of absorption, by 0.65 eV on average, and was usually too narrow."}}, "run_times": {"this_property": ["HSE06 single point with band energies (32 atoms, 18 k-points, bands at 7 k-points): 44 s on 16 vCPUs (AMD EPYC).", "r²SCAN+SOC single point with band energies (32 atoms, 32 k-points, with a search for the band edges over many further k-points): 47 s on 16 vCPUs (AMD EPYC).", "Together these used 24 vCPU-minutes.", "Of these, the runs added for a study of the band edges with spin–orbit coupling (methods run: r²SCAN+SOC) used 13 vCPU-minutes.", "A calculation may also rest on runs that weren't added for it."]}}